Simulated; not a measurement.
{"formula": "La(SeH)2Cl", "space_group": "P2_1/m", "property": "spin–orbit splittings at the band edges", "method": {"name": "r²SCAN with spin–orbit coupling", "program": "dft", "known_error": "In our tests on 11 semiconductors with no atom heavier than tellurium, r²SCAN's split-off energies were typically 5% under the measured ones (in Carrier and Wei, arXiv:cond-mat/0403409), while its gaps are usually too narrow, and its spin splittings have had only one test against measurement (Sakano et al., arXiv:1205.3005)."}, "notes": ["The bands, and so the gap, were made self-consistent with spin–orbit coupling, with no atom moved.", "The crystal has an inversion, which with time reversal keeps every level twofold, so no band's spins are split.", "The remaining notes are on the crystal's structure and ground state.", "The gap in r²SCAN is typically 20 to 30% too narrow, by our tests."], "values": {"r²SCAN_gap_without_the_coupling_eV": 2.5, "r²SCAN_gap_with_the_coupling_eV": 2.47, "valence_top_at": "Γ", "conduction_bottom_at": "Γ", "valence_spin_splitting_meV": 0, "valence_spin_splitting_coefficient_α_eV_Å": 0, "conduction_spin_splitting_meV": 0, "conduction_spin_splitting_coefficient_α_eV_Å": 0}, "structure": {"cell": {"a": 7.954, "b": 4.524, "c": 8.013, "beta": 115.88}, "sites": [["La", "2e", 0.1592, 0.25, 0.3387], ["H", "2e", 0.2754, 0.25, 0.8877], ["H", "2e", 0.592, 0.25, 0.8718], ["Se", "2e", 0.1058, 0.25, 0.9169], ["Se", "2e", 0.5766, 0.25, 0.683], ["Cl", "2e", 0.8203, 0.25, 0.4086]], "relaxed_in": "r²SCAN", "starting_structure": "a calculated one, made by putting other elements into a structure from the Materials Project or the Crystallography Open Database and relaxing it with the learned potential PET-OMat"}, "ground_state": {"method": "r²SCAN", "program": "dft", "energy_above_hull_meV_per_atom": 12, "magnetic_order": "none"}, "notes_on_the_results": {"notes": ["Without the coupling, neither edge is a threefold level that lies clear of the other bands, so no split-off energy is given."]}, "run_times": {"this_property": ["r²SCAN+SOC single point with band energies (12 atoms, 45 k-points, with a search for the band edges over many further k-points): 5 s on 16 vCPUs (AMD EPYC)."]}}